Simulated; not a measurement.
{"formula": "Bi2Ge3S6", "space_group": "R3m", "property": "relaxed structure and formation energy", "method": {"name": "r²SCAN+rVV10", "program": "dft", "known_error": "On layered crystals in our tests, it missed measured formation enthalpies by 0.08 eV per atom and volumes by 1.9% on average. Its competing phases and elements may have used any of our builds. Put on one zero, their energies agreed within 0.13 meV per atom in nine of ten, but about one magnetic run in fifty ended in another state."}, "notes": ["The values with spin–orbit coupling rest on a further run, with no atom moved. All the others leave it out. In our tests on four compounds of Pb, formation energies lay 0.12 eV per atom below measured enthalpies on average without the coupling, and 0.03 below with it.", "The hull is built from a list of measured and predicted phases of these elements, in the same method. Most of those were relaxed by a learned potential and then loosely by DFT, which in a few left the potential's cell as it was.", "Without spin–orbit coupling, which lowers free atoms of Tl, Pb, Bi and Po, the cohesive energy is too high.", "The states at the Fermi level are averaged over about 0.1 eV.", "A label such as Bi1 counts that element's sites, in the structure's order."], "structure": {"cell": {"a": 3.808, "c": 60.313}, "sites": [["Bi", "3a", 0, 0, 0], ["Bi", "3a", 0, 0, 0.2684], ["Ge", "3a", 0, 0, 0.4532], ["Ge", "3a", 0, 0, 0.5383], ["Ge", "3a", 0, 0, 0.7295], ["S", "3a", 0, 0, 0.0829], ["S", "3a", 0, 0, 0.1856], ["S", "3a", 0, 0, 0.3602], ["S", "3a", 0, 0, 0.6346], ["S", "3a", 0, 0, 0.806], ["S", "3a", 0, 0, 0.9087]], "relaxed_in": "r²SCAN+rVV10", "before_relaxation": {"source": "a calculated one from the Alexandria database", "space_group": "R3m", "cell": {"a": 3.868, "c": 62.374}, "sites": [["Bi", "3a", 0, 0, 0], ["Bi", "3a", 0, 0, 0.2709], ["Ge", "3a", 0, 0, 0.4511], ["Ge", "3a", 0, 0, 0.5418], ["Ge", "3a", 0, 0, 0.7283], ["S", "3a", 0, 0, 0.0811], ["S", "3a", 0, 0, 0.1898], ["S", "3a", 0, 0, 0.3591], ["S", "3a", 0, 0, 0.6359], ["S", "3a", 0, 0, 0.8032], ["S", "3a", 0, 0, 0.9123]]}}, "values": {"formation_energy_eV_per_atom": -0.24, "energy_above_hull_meV_per_atom": 130, "cohesive_energy_eV_per_atom": 3.49, "band_gap_eV": 0.0, "states_at_fermi_level_per_eV_per_atom": 0.16, "unenhanced_sommerfeld_coefficient_mJ_per_K2_per_mol_of_atoms": 0.39, "density_g_per_cm3": 5.45, "volume_Å3_per_atom": 22.95, "magnetic_order": "none", "formation_energy_with_spin_orbit_eV_per_atom": -0.195, "band_gap_with_spin_orbit_eV": 0.0, "states_at_fermi_level_with_spin_orbit_per_eV_per_atom": 0.21, "dimensions_of_bonding": 2, "is_polar": true, "nearest_neighbours_Å": {"Ge–S": 2.49, "Bi–S": 2.71}, "neighbours": {"Bi1 and Bi2": "6 S at 2.71 to 2.96 Å [BiS₆ octahedron, angles 80 to 95°]", "Ge1, Ge2 and Ge3": "6 S (3 at 2.49 to 2.51 and 3 at 3.09 to 3.13 Å) [GeS₃ trigonal pyramid]", "S1": "6 Ge (3 at 2.51 and 3 at 3.13 Å)", "S2 and S5": "3 Ge at 2.49 Å", "S3 and S6": "3 Bi at 2.71 to 2.73 Å and 3 Ge at 3.09 to 3.13 Å", "S4": "6 Bi (3 at 2.93 and 3 at 2.96 Å)"}, "shortest_distances_of_other_pairs_Å": {"Bi–Bi": 3.81, "Ge–Ge": 3.81}, "lowest_mixture_of_other_formulas": [{"formula": "Bi2S3", "space_group": "Pnma", "share_of_atoms": 0.455, "formation_energy_eV_per_atom": -0.454, "structure_is_from": "the Materials Project"}, {"formula": "GeS2", "space_group": "I-42d", "share_of_atoms": 0.409, "formation_energy_eV_per_atom": -0.399, "structure_is_from": "the Materials Project"}, {"formula": "Ge", "share_of_atoms": 0.136}], "energy_above_that_mixture_meV_per_atom": 130}, "notes_on_the_results": {"notes": ["DFT reaches this structure both by itself and after a learned potential has taken the relaxation's first steps. No distortion of lower symmetry was looked for, except any that an order of spins or orbitals brings, so the crystal may be unstable against one.", "Through its 6 S, each Bi shares edges with 9 Bi and 3 Ge, and corners with 3 Bi (Bi–S–Bi 179°) and 3 Ge. Through its 6 S, Ge1 shares edges with 9 Ge, and corners with 3 Ge (Ge–S–Ge 163°). Through its 6 S, Ge2 shares edges with 3 Bi and 6 Ge, and corners with 3 Bi. Through its 6 S, Ge3 shares edges with 3 Bi and 9 Ge, and corners with 3 Bi and 3 Ge (Ge–S–Ge 163°).", "The strongest bonds, judged by their lengths, form layers, and the shortest contact between those is Ge–S at 3.13 Å.", "The formation energy is relative to rhombohedral Bi, diamond Ge and orthorhombic S₈.", "Another structure of this formula, one built by analogy with a form of Pb₃Bi₂S₆, in space group C2/m, lies 41 meV per atom below the crystal. That structure has a formation energy of −0.281 eV per atom and 23.5 Å³ per atom, and is listed with 22 atoms in its primitive cell. On its own mesh of k-points, that structure's gap is 0.4 eV in r²SCAN+rVV10 (a full calculation, which looks between those k-points, may find it up to 1 eV narrower, or closed).", "No moments survive from a start with parallel spins.", "It has no gap, as the valence and conduction bands overlap, by at least 0.49 eV.", "With spin–orbit coupling it has no gap, as the valence and conduction bands overlap by at least 0.32 eV. Without it there is none, as they overlap by at least 0.49 eV. The two overlaps come from different k-points, so a change in them needn't all be the coupling's."]}, "run_times": {"relaxation_and_ground_state": ["The learned potential PET-MAD, first guess at the structure, which DFT may not use (11 atoms): 11 s on 4 vCPUs (Intel Xeon).", "r²SCAN+rVV10 single point, 3 runs (11 atoms): from 12 s (169 k-points, light settings) to 62 s (49 k-points, spin-polarised) on 4 vCPUs, summing to 1.9 min.", "r²SCAN+rVV10 single point (11 atoms, 169 k-points, spin-polarised, light settings): 14 s on 16 vCPUs (Intel Xeon).", "r²SCAN+rVV10 relaxation, 4 runs (11 atoms): from 12 s (49 k-points, 7 steps) to 79 s (196 k-points, 6 steps) on 4 vCPUs, summing to 3.2 min.", "r²SCAN+rVV10 single point with band energies, 3 runs (11 atoms, 200 k-points): from 20 s (bands at 30 k-points) to 41 s (bands at 118 k-points) on 4 vCPUs, summing to 88 s.", "r²SCAN+rVV10 single point with band energies (11 atoms, 200 k-points, bands at 306 k-points): 4 s on one H100 GPU.", "r²SCAN+rVV10 single point with density of states (11 atoms, 100 k-points, 800-point k-mesh for the density of states): 28 s on 4 vCPUs (Intel Xeon 6975P-C).", "r²SCAN+rVV10+SOC single point with density of states (11 atoms, 100 k-points, 800-point k-mesh for the density of states): 29 s on 16 vCPUs (AMD EPYC).", "r²SCAN+rVV10+SOC single point with band energies (11 atoms, 100 k-points, bands at 12 k-points): 1.8 min on 4 vCPUs (AMD EPYC 7R43).", "Together these used 48 vCPU-minutes and 4 s of an H100."]}}